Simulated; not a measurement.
{"formula": "Cs2NaFeCl6", "space_group": "Fm-3m", "property": "the optical frequencies, with the atoms that move in each", "method": {"name": "lattice dynamics at Γ, starting from the crystal as relaxed in optB88-vdW", "program": "VASP 6.6.1", "run_in": "optB88-vdW", "as_run": ["VASP calculated the vibrations at Γ from displacements in optB88-vdW, for the relaxed crystal, in its magnetic order and averaged over that order's domains."], "in_general": "The harmonic frequencies at the zone centre of the primitive cell are calculated in the ground state's own method and magnetic order, for a metal or an insulator. They leave out the longitudinal shift, anharmonicity and the rest of the zone, so they can't show that a crystal is stable. Against 15 or more crystals' measurements, r²SCAN's and HSE06's highest frequency was typically 2 or 3% off, more if soft. Our DFT code gives the force constants, or VASP the forces on displaced atoms, from which our own scripts take them. The scripts impose the crystal's symmetry and the acoustic sum rule, and find the modes."}, "notes": ["VASP calculated the vibrations at Γ from displacements in optB88-vdW, for the relaxed crystal, in its magnetic order and averaged over that order's domains."], "structure": {"cell": {"a": 10.312}, "sites": [["Cs", "8c", 0.25, 0.25, 0.25], ["Na", "4a", 0, 0, 0], ["Fe", "4b", 0.5, 0.5, 0.5], ["Cl", "24e", 0.2663, 0, 0]], "relaxed_in": "optB88-vdW", "starting_structure": "a measured one from the Crystallography Open Database"}, "values": {"lowest_optical_vibration_at_Γ_in_cm⁻¹": 54, "highest_vibration_at_Γ_without_the_longitudinal_shift_in_cm⁻¹": 281}, "notes_on_the_results": {"notes": ["Optical vibrations at Γ in cm⁻¹, each with the element that has the largest share of its kinetic energy: 54 (×3, 98% Cs), 56 (×3, 100% Cl), 71 (×3, 51% Cs), 107 (×3, 100% Cl), 129 (×3, 49% Cl), 157 (×3, 98% Cl), 167 (×2, 100% Cl), 192 (×3, 52% Na), 238 (×3, 74% Cl), 281 (100% Cl). In a polar crystal these are the transverse frequencies.", "Each element's frequency in cm⁻¹, if one of its atoms moved in every primitive cell, all in step, with the other atoms held, as a root mean square over sites and directions: Cs 55, Na 162, Fe 175 and Cl 152. The root mean square of all the frequencies at Γ, with the three acoustic ones as zero, is 142 cm⁻¹."]}, "run_times": {"this_calculation": ["VASP, optB88-vdW forces in one displaced cell for Γ phonons, 40 runs (20 atoms, spin-polarised): from 6.6 min (72 k-points) to 75 min (256 k-points) on 16 vCPUs, summing to 13 h."]}}